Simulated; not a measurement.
{"material": "amorphous SiO₂/largely crystalline HfO₂ with an oxide layer of 75% V and 25% Zr", "family": "dipole layers between amorphous silica and largely crystalline hafnia", "design": {"dopant": "Zr", "codopant": "V", "share": 75}, "added_cations_1e14_per_cm2": {"V": 5.44, "Zr": 1.81}, "method": "Learned potentials made this structure. NEP89 quenched the two films, and PET-MAD relaxed them, and then, with every mass set to 25 u, melted the middle of the stack at 5000 K, held it at 3200 K for 4.5 ps, cooled it to 1400 K in 9 ps and then to 100 K, and relaxed it. r²SCAN at 500 eV (PAW, Γ point, dipole correction) then relaxed it for up to 12 steps, towards 0.12 eV/Å. Atoms tagged 0 stayed where the potentials put them, and those tagged 2 moved as one body. The undoped stacks' and crystalline oxides' values were calculated beforehand in the DFT code, with the same PAW files. A threshold shift is the vacuum step of a blank, which is the same stack with a layer of HfO₂, less this stack's.", "check_against_measurements": "This method missed its check: for six elements, differences between mean shifts were 0.32 V off, where 0.25 was allowed and predicting no change gives 0.44. That supports a large change's direction, and not its size. The other quantities are unchecked. No measured shift was compared for V. No measured shift was compared for Zr.", "limits": "There is no silicon channel, gate metal or fixed charge, and the layer was put at the interface by hand. The potentials have no explicit long-range electrostatics. PET-MAD's energies favour large dipoles more than r²SCAN's do, so it probably exaggerates differences between layers. The slab's free faces can set its gap. The melt's height is fixed by an assumed volume for each oxide, which the added thickness mostly repeats.", "note": "This is one small glass. Its step scatters from glass to glass by 0.6 to 1.2 V, depending on the layer, so only the mean of many is a prediction. A state's shares are as the DFT code divides it among the atoms, and another division would give other shares.", "zero_of_the_shifts": "The blank only adds HfO₂ to HfO₂, which should shift nothing, yet its vacuum step lies 0.26 ± 0.05 V from that of the stack with no layer, for an unknown cause. So the zero of these shifts is unsure by about that much, and those from the blank were mostly more negative than the measured ones. This layer's mean shift is negative from the blank and positive from the stack with no layer, so the calculation doesn't show which way it moves a threshold.", "threshold_shift_of_all_cells_V": {"mean": -0.141, "standard_error": 0.065, "cells": 125, "mean_from_the_stack_with_no_layer": 0.126}, "r2SCAN": {"vacuum_step_hafnia_less_silica_eV": -1.435, "slab_gap_eV": 2.46, "highest_filled_state_shares": {"O": 0.95, "Si": 0.0, "Hf": 0.05, "V": 0.0, "Zr": 0.0}, "lowest_empty_state_shares": {"O": 0.25, "Si": 0.0, "Hf": 0.02, "V": 0.72, "Zr": 0.01}, "threshold_shift_V": 0.146, "largest_force_left_eV_per_angstrom": 0.096, "dopants": {"V": {"effective_coordination_number": 3.6, "oxygen_bond_angstrom": 1.711, "share_of_its_oxygens_on_Si": 0.0, "share_of_its_oxygens_on_Hf": 0.5}, "Zr": {"effective_coordination_number": 5.56, "oxygen_bond_angstrom": 2.095, "share_of_its_oxygens_on_Si": 0.0, "share_of_its_oxygens_on_Hf": 0.75}}, "Si_O_Si_bridges": 48, "oxygens_on_one_Si": 0, "O_O_bonds": 0}, "structure_from_the_learned_potentials": {"cell_angstrom": [10.5, 10.5, 30.0], "elements": "O O O Si O Si Si Si Si O O O Si O O Si O O Si O Si O O Si O Si O Si O Si O O O O O Si O O Si O Si O O O O O O Si O O O O O O O Si O Si Si Si Si O Si O O O O O Si O O O O Hf O Hf Hf O O O O O O O O O Hf Hf O O O Hf O Hf O O O O Hf O Hf O O O Hf O Hf Hf O O O O Hf Hf Hf O Hf Hf O Hf O O O Hf Hf Hf O O O Hf O Hf O O O O O O O O Hf O O O O O O O V O O Zr Zr O O O O V V O O V O O O V O O O V O", "tags": "101001111001011111000011000010001111110101010010000100011110101101010100221221221222211121211122222122112111212212211112111122121221112121111222111111111111111111111111111", "positions_angstrom": [[2.947, 5.326, 10.199], [8.64, 5.703, 7.65], [2.2, 9.798, 9.283], [5.654, 4.928, 6.84], [6.681, 10.021, 8.95], [5.966, 0.939, 9.217], [0.64, 4.223, 11.994], [2.616, 6.333, 11.448], [1.649, 4.827, 9.334], [6.353, 4.644, 8.287], [8.553, 8.902, 7.532], [1.016, 2.7, 12.448], [1.719, 0.686, 8.631], [8.264, 0.95, 12.099], [7.839, 6.193, 11.932], [9.257, 10.287, 11.521], [4.607, 0.676, 10.076], [0.29, 0.224, 11.889], [2.967, 1.622, 6.062], [2.766, 3.223, 5.751], [8.082, 9.222, 9.029], [2.188, 3.916, 8.12], [7.894, 7.841, 9.865], [1.372, 1.388, 11.527], [8.873, 7.211, 5.503], [7.969, 4.474, 8.497], [9.904, 9.843, 5.491], [2.728, 4.519, 6.705], [3.564, 6.384, 15.413], [0.227, 0.651, 6.032], [0.451, 7.987, 6.872], [4.494, 1.259, 5.569], [7.245, 3.502, 12.151], [9.12, 10.152, 9.892], [8.39, 4.498, 10.029], [2.812, 8.333, 9.482], [1.362, 1.608, 9.915], [6.279, 8.19, 11.9], [8.563, 2.838, 6.109], [2.897, 1.195, 12.012], [8.208, 5.837, 6.079], [6.881, 1.91, 10.131], [2.876, 1.287, 7.656], [5.599, 1.39, 12.372], [8.455, 3.114, 7.723], [5.592, 3.574, 5.975], [1.609, 5.487, 12.406], [9.53, 8.482, 6.318], [0.432, 0.506, 7.648], [6.58, 5.996, 6.032], [1.726, 0.815, 5.37], [1.951, 7.637, 10.704], [4.114, 5.325, 6.966], [0.811, 6.047, 8.659], [7.326, 1.817, 5.694], [7.764, 7.734, 11.494], [4.218, 9.586, 12.258], [4.352, 0.594, 11.692], [4.72, 8.201, 11.602], [1.43, 6.865, 7.407], [7.015, 1.944, 11.761], [1.761, 5.754, 6.256], [8.246, 4.67, 11.636], [0.653, 4.13, 10.369], [8.563, 4.352, 5.423], [3.941, 6.888, 12.207], [5.712, 1.647, 7.807], [4.353, 8.267, 10.004], [5.797, 2.002, 6.236], [8.836, 8.814, 12.106], [2.737, 7.598, 8.037], [9.898, 2.016, 5.728], [8.194, 3.033, 22.817], [9.668, 10.032, 24.201], [4.169, 6.68, 18.458], [9.669, 3.032, 24.201], [1.83, 8.282, 23.098], [6.799, 8.284, 20.937], [0.463, 4.78, 24.569], [2.943, 6.532, 22.814], [7.72, 7.477, 14.596], [5.664, 6.534, 22.62], [8.522, 1.284, 24.63], [3.271, 4.782, 24.628], [8.192, 6.536, 22.818], [1.568, 1.27, 20.97], [5.567, 3.045, 20.462], [2.761, 8.344, 19.177], [0.463, 8.283, 24.572], [2.685, 1.488, 17.141], [5.663, 10.033, 22.62], [5.403, 10.046, 20.463], [4.32, 4.844, 20.504], [0.188, 6.528, 20.482], [0.417, 3.032, 22.613], [5.711, 1.282, 24.577], [2.945, 3.033, 22.813], [8.523, 8.285, 24.63], [4.417, 3.031, 24.204], [4.305, 1.316, 20.692], [7.08, 1.284, 23.105], [3.27, 1.283, 24.627], [1.688, 6.526, 19.088], [9.546, 8.264, 20.772], [7.082, 4.784, 23.104], [2.893, 8.438, 17.089], [5.486, 6.579, 20.478], [0.17, 10.007, 20.522], [0.414, 10.031, 22.615], [6.803, 4.834, 20.933], [0.415, 6.533, 22.615], [8.524, 4.785, 24.629], [8.15, 8.306, 19.223], [7.078, 8.284, 23.107], [1.832, 4.781, 23.098], [9.32, 10.016, 18.988], [2.802, 4.813, 19.204], [2.823, 1.297, 19.282], [5.293, 1.219, 16.561], [4.414, 10.032, 24.205], [4.267, 8.272, 20.56], [9.516, 1.302, 20.818], [1.544, 4.798, 20.975], [2.03, 2.089, 15.299], [1.831, 1.283, 23.098], [9.668, 6.533, 24.201], [1.547, 8.282, 20.931], [5.712, 4.782, 24.574], [5.996, 6.684, 16.466], [4.415, 6.531, 24.204], [5.666, 3.032, 22.62], [8.095, 1.136, 19.352], [5.785, 3.955, 16.739], [5.108, 8.794, 15.985], [3.27, 8.282, 24.626], [6.829, 6.566, 19.01], [0.462, 1.284, 24.569], [6.788, 1.252, 20.97], [6.8, 10.046, 19.035], [0.09, 2.315, 15.98], [0.26, 2.986, 20.552], [2.942, 10.033, 22.814], [8.191, 10.034, 22.817], [5.71, 8.282, 24.579], [8.739, 4.269, 17.106], [3.866, 2.93, 15.222], [7.178, 10.021, 15.156], [1.735, 3.084, 19.165], [9.347, 2.714, 17.045], [9.345, 6.594, 18.935], [9.633, 4.482, 12.438], [8.063, 4.954, 19.079], [3.66, 10.194, 16.478], [4.301, 2.914, 18.752], [4.069, 10.132, 18.74], [8.066, 8.293, 17.138], [1.599, 4.077, 14.698], [7.037, 8.223, 15.805], [6.916, 1.056, 15.794], [9.54, 4.629, 20.452], [1.588, 10.068, 19.061], [2.165, 5.255, 15.776], [7.22, 2.142, 14.683], [2.97, 4.395, 17.15], [8.103, 1.407, 17.131], [4.418, 7.192, 16.672], [9.806, 2.464, 18.66], [7.127, 3.016, 19.146], [0.94, 6.059, 16.355], [4.512, 3.037, 16.826], [2.623, 0.269, 14.884]]}, "structure_after_r2SCAN": {"cell_angstrom": [10.5, 10.5, 30.0], "elements": "O O O Si O Si Si Si Si O O O Si O O Si O O Si O Si O O Si O Si O Si O Si O O O O O Si O O Si O Si O O O O O O Si O O O O O O O Si O Si Si Si Si O Si O O O O O Si O O O O Hf O Hf Hf O O O O O O O O O Hf Hf O O O Hf O Hf O O O O Hf O Hf O O O Hf O Hf Hf O O O O Hf Hf Hf O Hf Hf O Hf O O O Hf Hf Hf O O O Hf O Hf O O O O O O O O Hf O O O O O O O V O O Zr Zr O O O O V V O O V O O O V O O O V O", "tags": "101001111001011111000011000010001111110101010010000100011110101101010100221221221222211121211122222122112111212212211112111122121221112121111222111111111111111111111111111", "positions_angstrom": [[2.973, 5.345, 10.177], [8.64, 5.703, 7.65], [2.179, 9.796, 9.288], [5.654, 4.928, 6.84], [6.681, 10.021, 8.95], [5.966, 0.939, 9.209], [0.656, 4.259, 12.033], [2.66, 6.342, 11.435], [1.663, 4.832, 9.336], [6.353, 4.644, 8.287], [8.553, 8.902, 7.532], [0.989, 2.711, 12.519], [1.719, 0.686, 8.631], [8.244, 0.949, 12.109], [7.805, 6.209, 11.941], [9.246, 10.295, 11.522], [4.6, 0.676, 10.055], [0.267, 0.252, 11.904], [2.967, 1.622, 6.062], [2.766, 3.223, 5.751], [8.082, 9.222, 9.029], [2.188, 3.916, 8.12], [7.935, 7.83, 9.851], [1.366, 1.399, 11.546], [8.873, 7.211, 5.503], [7.969, 4.474, 8.497], [9.904, 9.843, 5.491], [2.728, 4.519, 6.705], [2.749, 6.698, 15.34], [0.227, 0.651, 6.032], [0.451, 7.987, 6.872], [4.494, 1.259, 5.569], [7.279, 3.499, 12.147], [9.11, 10.161, 9.898], [8.398, 4.514, 10.026], [2.807, 8.339, 9.472], [1.352, 1.606, 9.927], [6.295, 8.263, 11.812], [8.563, 2.838, 6.109], [2.899, 1.227, 11.996], [8.208, 5.837, 6.079], [6.884, 1.914, 10.116], [2.876, 1.287, 7.656], [5.591, 1.411, 12.338], [8.455, 3.114, 7.723], [5.592, 3.574, 5.975], [1.673, 5.491, 12.411], [9.53, 8.482, 6.318], [0.432, 0.506, 7.648], [6.58, 5.996, 6.032], [1.726, 0.815, 5.37], [1.965, 7.638, 10.705], [4.114, 5.325, 6.966], [0.811, 6.047, 8.659], [7.326, 1.817, 5.694], [7.772, 7.745, 11.474], [4.208, 9.606, 12.242], [4.344, 0.613, 11.666], [4.731, 8.235, 11.567], [1.43, 6.865, 7.407], [7.01, 1.954, 11.738], [1.761, 5.754, 6.256], [8.245, 4.693, 11.627], [0.707, 4.128, 10.41], [8.563, 4.352, 5.423], [3.987, 6.909, 12.176], [5.712, 1.647, 7.807], [4.351, 8.296, 9.976], [5.797, 2.002, 6.236], [8.846, 8.815, 12.107], [2.737, 7.598, 8.037], [9.898, 2.016, 5.728], [7.354, 3.365, 22.739], [8.828, 10.364, 24.124], [3.35, 6.998, 18.339], [8.829, 3.364, 24.124], [0.99, 8.614, 23.021], [5.97, 8.608, 20.863], [-0.377, 5.112, 24.492], [2.103, 6.864, 22.736], [6.962, 7.83, 14.55], [4.824, 6.866, 22.542], [7.682, 1.615, 24.552], [2.431, 5.114, 24.55], [7.352, 6.867, 22.74], [0.741, 1.597, 20.881], [4.739, 3.373, 20.377], [1.933, 8.677, 19.082], [-0.377, 8.615, 24.495], [1.841, 1.801, 17.032], [4.823, 10.364, 22.543], [4.566, 10.376, 20.386], [3.499, 5.174, 20.395], [-0.635, 6.856, 20.403], [-0.423, 3.363, 22.536], [4.872, 1.614, 24.499], [2.106, 3.364, 22.736], [7.683, 8.616, 24.553], [3.577, 3.363, 24.126], [3.47, 1.653, 20.605], [6.241, 1.615, 23.028], [2.43, 1.615, 24.549], [0.864, 6.855, 19.003], [8.724, 8.589, 20.707], [6.242, 5.115, 23.026], [2.078, 8.764, 16.998], [4.67, 6.904, 20.407], [-0.65, 10.339, 20.445], [-0.426, 10.363, 22.537], [5.981, 5.167, 20.852], [-0.425, 6.865, 22.537], [7.684, 5.117, 24.552], [7.33, 8.634, 19.163], [6.239, 8.616, 23.029], [0.992, 5.113, 23.021], [8.493, 10.344, 18.932], [1.966, 5.138, 19.116], [1.993, 1.624, 19.185], [4.464, 1.562, 16.475], [3.574, 10.364, 24.127], [3.442, 8.587, 20.458], [8.686, 1.641, 20.756], [0.72, 5.13, 20.892], [1.196, 2.395, 15.153], [0.991, 1.615, 23.02], [8.828, 6.865, 24.124], [0.723, 8.616, 20.845], [4.872, 5.114, 24.496], [5.197, 7.022, 16.364], [3.575, 6.863, 24.126], [4.827, 3.363, 22.542], [7.27, 1.462, 19.295], [4.927, 4.308, 16.659], [4.303, 9.125, 15.931], [2.43, 8.614, 24.548], [5.998, 6.89, 18.925], [-0.377, 1.615, 24.492], [5.95, 1.586, 20.896], [5.972, 10.376, 18.976], [-0.747, 2.591, 15.894], [-0.564, 3.312, 20.476], [2.102, 10.365, 22.737], [7.351, 10.365, 22.74], [4.871, 8.614, 24.502], [7.937, 4.574, 17.043], [3.025, 3.263, 15.133], [6.34, 10.366, 15.08], [0.915, 3.412, 19.089], [8.52, 3.009, 16.968], [8.519, 6.922, 18.864], [9.639, 4.542, 12.416], [7.245, 5.285, 19.0], [2.837, 10.524, 16.389], [3.473, 3.232, 18.653], [3.243, 10.46, 18.66], [7.25, 8.652, 17.077], [0.75, 4.385, 14.606], [6.231, 8.556, 15.745], [6.102, 1.393, 15.753], [8.72, 4.949, 20.365], [0.76, 10.395, 18.973], [1.341, 5.574, 15.676], [6.473, 2.522, 14.703], [2.098, 4.705, 17.06], [7.284, 1.697, 17.101], [3.608, 7.517, 16.589], [9.016, 2.769, 18.576], [6.299, 3.346, 19.075], [0.118, 6.394, 16.236], [3.67, 3.365, 16.738], [1.859, 0.589, 14.762]]}, "run_times": ["melt and quench of 2 cells with the learned potential PET-MAD, 64 runs (171 atoms): 2,370 to 6,006 s each on 4 vCPUs (AMD EPYC, Intel Xeon).", "r²SCAN relaxation, 128 runs (171 atoms): 114 to 1,258 s each on 16 vCPUs (AMD EPYC, Intel Xeon).", "HSE06 single point, 3 runs (171 atoms): 1,173 to 1,382 s each on 16 vCPUs (Intel Xeon)."]}